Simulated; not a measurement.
{"formula": "Hf2Co2Ga", "space_group": "Immm", "property": "electric field gradients and quadrupole couplings", "method": {"name": "r²SCAN", "program": "dft", "known_error": "In our tests on 74 crystals, none a known magnet or with a U, 83 quadrupole couplings lay typically 10% from the measured ones, but small ones can be far off, and in four salts with nearly degenerate d orbitals Fe's Mössbauer splittings were mostly 1.6 to 3 times too large."}, "notes": ["The gradients are for atoms at rest. Vzz is the tensor's principal value of largest size. A coupling is the size of eQVzz/h, for the isotope's tabulated quadrupole moment Q (Stone, IAEA, INDC(NDS)-0833, 2021).", "Spin–orbit coupling is left out, which can move the gradients at and beside Hf. In our tests it moved some heavy elements' by next to nothing, and Bi's in Bi₂Se₃ by over half.", "The gradients are those of the magnetic state, whose order, uneven filling of the orbitals or slight distortion can give a site a gradient or an asymmetry that the structure's symmetry forbids. Where it makes a site's atoms differ, the largest is given. An NQR line leaves out the hyperfine field of that order, which would split it.", "The remaining notes are on the crystal's structure and ground state.", "r²SCAN puts the magnetic metals Cr, Fe and Co too low in energy beside many of their compounds, so one that has been made can seem unstable, most of all where that element is among its competing phases.", "r²SCAN can give a metal moments that are too large, or that the real one lacks, and can choose the wrong order."], "caution": "Some of these results are doubtful; see the notes after them.", "structure": {"cell": {"a": 4.014, "b": 5.094, "c": 7.609}, "sites": [["Hf", "4i", 0, 0, 0.293], ["Co", "4g", 0, 0.2822, 0], ["Ga", "2b", 0, 0.5, 0.5]], "relaxed_in": "r²SCAN", "starting_structure": "a calculated one, made by putting other elements into a structure from the Materials Project or the Crystallography Open Database and relaxing it with the learned potential PET-OMat"}, "values": {"sites": {"Hf": {"Vzz_1e21_V_per_m2": 6.71, "asymmetry": 0.79, "isotope": "177Hf", "quadrupole_coupling_size_MHz": 546, "highest_NQR_line_MHz": 109}, "Co": {"Vzz_1e21_V_per_m2": 2.53, "asymmetry": 0.63, "isotope": "59Co", "quadrupole_coupling_size_MHz": 25.7, "highest_NQR_line_MHz": 5.28}, "Ga": {"Vzz_1e21_V_per_m2": 8.41, "asymmetry": 0.78, "Vzz_axis": "along c", "isotope": "69Ga", "quadrupole_coupling_size_MHz": 34.8, "highest_NQR_line_MHz": 19.1}}}, "ground_state": {"method": "r²SCAN", "program": "dft", "energy_above_hull_meV_per_atom": 78, "magnetic_order": "ferromagnetic"}, "notes_on_the_results": {"notes": ["By Löwdin's projections, Ga's p orbital along the axis of Vzz holds 0.89 electrons, and the two across it 0.96 each on average. These counts move charge from anions to cations, so they compare only between sites with like neighbours, and to about 0.03 electron. In our tests an imbalance of under 0.2 electron followed the gradient poorly.", "At Hf and Co, a coarser mesh of k-points may change the gradient by up to a quarter, or by 0.04 × 10²¹ V/m² where it is small."]}, "run_times": {"this_property": ["r²SCAN single point with electric field gradients, 2 runs (5 atoms, spin-polarised): 79 s (3,072 k-points) and 94 s (5,120 k-points) on 16 vCPUs (AMD EPYC).", "r²SCAN single point (5 atoms, 1,440 k-points, spin-polarised): 2.1 min on 4 vCPUs (AMD EPYC).", "Together these used 54 vCPU-minutes."]}}